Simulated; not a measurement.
{"formula": "NaAgTiBr6", "space_group": "P312", "property": "Bader charges", "method": {"name": "r²SCAN+rVV10, with Bader's analysis of the density", "program": "our DFT code", "known_error": "In our tests on over 100 crystals, our DFT code's and VASP's mean charges of an element differed by 0.01 e in the median, and by about 0.3 e at most, in perchlorates, where our DFT code's match a calculation with all the electrons."}, "notes": ["A Bader charge is not an oxidation state: in a salt it's usually smaller, and in an alloy it also counts how the atoms share the space.", "Our own script averages the atoms' charges, and gives any maximum of the density on a bond between two like atoms of a non-metal or metalloid to those atoms.", "The remaining notes are on the crystal's structure and ground state.", "r²SCAN+rVV10 puts Cu's and Ag's filled d levels too high, so such a compound's gap is typically 1 to 2 eV too narrow, and can close."], "structure": {"cell": {"a": 6.876, "c": 6.208}, "sites": [["Na", "1a", 0, 0, 0], ["Ag", "1d", "1/3", "2/3", 0.5], ["Ti", "1f", "2/3", "1/3", 0.5], ["Br", "6l", 0.3718, 0.0327, 0.7368]], "relaxed_in": "r²SCAN+rVV10", "starting_structure": "a calculated one from the Alexandria database"}, "values": {"mean_charges_e": {"Na": 0.88, "Ag": 0.55, "Ti": 1.95, "Br": -0.56}, "mean_basin_volumes_Å3": {"Na": 9.8, "Ag": 19.5, "Ti": 9.3, "Br": 35.7}}, "ground_state": {"method": "r²SCAN+rVV10", "program": "our DFT code", "energy_above_hull_meV_per_atom": 42, "magnetic_order": "none"}, "run_times": {"this_property": ["Our DFT code, r²SCAN+rVV10 single point with Bader charges (9 atoms, 150 k-points): 27 s on 4 vCPUs (Intel Xeon)."]}}